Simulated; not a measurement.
{"formula": "SrIrO3", "space_group": "Pnma", "property": "dilute substitutional solute", "of": {"solute": "Cu"}, "method": {"name": "r²SCAN supercell, relaxed in a fixed cell and corrected for its strain", "program": "dft", "known_error": "In pure non-magnetic metals, plain r²SCAN missed 22 measured heats of solution by 0.13 eV on average and up to 0.5, 32 changes of volume by 0.6 Å³ and up to 3.8, with transition metals' the worst, and 18 bindings with a vacancy by 0.07 eV and up to 0.2, and all three heats at saturation were 0.3 to 0.7 eV too high; no compound was checked; no magnet was checked in this functional."}, "notes": ["One atom of Cu took the place of one of Ir or Sr or O in a ferromagnetic supercell of 80 atoms that repeats every 11.2 Å, and the atoms were relaxed in the fixed cell. Each of four unlike sites was calculated.", "An element's sites are numbered in the order in which the structure lists them.", "The values leave out spin–orbit coupling.", "The remaining notes are on the crystal's structure and ground state.", "A real form can lie above another if it is made at high pressure or temperature. DFT can also misrank two forms, as r²SCAN puts rutile above anatase, and hcp Co above bcc.", "Without a U, r²SCAN can turn an insulating oxide or halide with moments into a metal.", "r²SCAN can give a metal moments that are too large, or that the real one lacks, and can choose the wrong order."], "caution": "The crystal's structure or ground state is in some doubt; see the notes after the results.", "structure": {"cell": {"a": 5.594, "b": 7.883, "c": 5.581}, "sites": [["Sr", "4c", 0.0381, 0.25, 0.4932], ["Ir", "4a", 0, 0, 0], ["O", "4c", 0.4874, 0.25, 0.5751], ["O", "8d", 0.208, 0.5385, 0.7078]], "relaxed_in": "r²SCAN", "starting_structure": "a calculated one from the Materials Project"}, "values": {"replaces": "Ir", "heat_of_solution_from_its_element_eV": -0.45, "chemical_potential_of_the_replaced_atom_for_that_heat_from_its_element_eV": 0.0, "heat_of_solution_at_saturation_eV": -0.33, "change_of_volume_Å3_per_solute_atom": 0.2, "solute_moment_μB": 0.5}, "ground_state": {"method": "r²SCAN", "program": "dft", "energy_above_hull_meV_per_atom": 50, "magnetic_order": "ferromagnetic"}, "notes_on_the_results": {"notes": ["Its heat of solution on Ir is −0.45 eV, counted from fcc Cu (space group Fm-3m), so dissolving it gives off heat. By these energies the host lies above a mixture of other phases, and so can't grow in equilibrium. The conditions that those would set stand in for its growth, with a chemical potential, counted from the element at 0 K, of 0.00 eV for Ir. The heat would be 1.39 eV on Sr, 3.74 eV on O1 and 3.89 eV on O2. At saturation the heat on Ir is −0.33 eV, with chemical potentials, counted from the elements at 0 K, of −0.12 eV for Cu and 0.00 eV for Ir, in equilibrium with elemental Ir, solid IrO₂ from the Materials Project and solid CuO from the Materials Project. With little or no cost even then, it may dissolve far beyond the dilute limit, or form a compound that isn't listed. The host lies 39 meV per atom above its competing phases of other formulas, and is taken as level with them for the chemical potentials, which is a convention: setting them by the host and some of those phases could move a heat by many times that much.", "With the Cu on Ir, relaxing moves the nearest atoms: 6 O by 0.05 Å outwards. The Cu stays on the site, and as nearest neighbours has 6 O at 2.08 Å. By the cell's stress and the host's bulk modulus, each atom of Cu would hardly change the crystal's volume, by 0.2 Å³. The Cu has a moment of 0.53 μB, along the host's. It changes the crystal's net moment by +2.25 μB.", "On Sr the Cu would change the volume by −7.8 Å³, ends 0.62 Å off the site, has a moment of 0.38 μB along the host's, and has 3 O at 1.99 to 2.03 Å. On O1 it would change the volume by +9.4 Å³, ends 0.97 Å off the site, has next to no moment, and has 1 O at 2.10 Å and 2 Ir at 2.33 Å. On O2 it would change the volume by +10.5 Å³, ends 0.85 Å off the site, has next to no moment, and has 2 O at 2.02 to 2.17 Å and 2 Ir at 2.32 to 2.36 Å.", "No site between the atoms was calculated. Each cell was relaxed again after the Cu had been pushed 0.3 Å off its place, so that no symmetry could hold it. That gained no more than 0.02 eV. A lower form may still have been missed. Zero-point motion and the entropy of vibrations are left out.", "The remaining notes are on the crystal's structure and ground state.", "The crystal lies 50 meV per atom above another structure of this formula, one built by analogy with a form of CaIrO₃, in space group Cmcm.", "The moments vanish in a run with spin–orbit coupling, so the magnetic order that is given may exist only without it."]}, "run_times": {"this_property": ["Choice of a supercell: 2 s on 16 vCPUs (AMD EPYC).", "r²SCAN single point (20 atoms, 576 k-points, spin-polarised): 1.7 min on 4 vCPUs (Intel Xeon 6975P-C).", "r²SCAN single point, 14 runs (spin-polarised): from 33 s (20 atoms, 576 k-points) to 11 min (80 atoms, 144 k-points) on 16 vCPUs (AMD EPYC), summing to 47 min.", "r²SCAN relaxation in a fixed cell, 12 runs (80 atoms, 16 k-points, spin-polarised): from 1.7 min (6 steps) to 4.6 min (12 steps) on 16 vCPUs (AMD EPYC), summing to 34 min.", "Together these used 22 vCPU-hours.", "Its runs, timed or not, include those on the perfect crystal, but not any shared ones behind its elements' energies and its competing phases."]}}